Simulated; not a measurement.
{"formula": "YHfP2", "space_group": "R-3m", "property": "electric field gradients and quadrupole couplings", "method": {"name": "r²SCAN", "program": "dft", "known_error": "In our tests on 74 crystals, 83 quadrupole couplings of various elements lay typically 10% from the measured ones, and within 25% four times in five, though small ones can be far off."}, "notes": ["The gradients are for atoms at rest. Vzz is the tensor's principal value of largest size. A coupling is the size of eQVzz/h, for the isotope's tabulated quadrupole moment Q (Stone, IAEA, INDC(NDS)-0833, 2021).", "Spin–orbit coupling is left out, which can move the gradients at and beside Hf. In our tests it moved some heavy elements' by next to nothing, and Bi's in Bi₂Se₃ by over half."], "caution": "Some of these results are doubtful; see the notes after them.", "structure": {"cell": {"a": 3.826, "c": 18.971}, "sites": [["Y", "3a", 0, 0, 0], ["Hf", "3b", 0, 0, 0.5], ["P", "6c", 0, 0, 0.2437]], "relaxed_in": "r²SCAN", "starting_structure": "a calculated one from the Alexandria database"}, "values": {"sites": {"Y": {"Vzz_1e21_V_per_m2": 0.64, "asymmetry": 0.0}, "Hf": {"Vzz_1e21_V_per_m2": -3.43, "asymmetry": 0.0, "Vzz_axis": "along c", "isotope": "177Hf", "quadrupole_coupling_size_MHz": 279, "highest_NQR_line_MHz": 59.9}, "P": {"Vzz_1e21_V_per_m2": -0.29, "asymmetry": 0.0}}}, "ground_state": {"method": "r²SCAN", "program": "dft", "energy_above_hull_meV_per_atom": 14, "magnetic_order": "none"}, "notes_on_the_results": {"notes": ["At Y and P, a coarser mesh of k-points may change the gradient by up to a quarter, or by 0.04 × 10²¹ V/m² where it is small."]}, "run_times": {"this_property": ["r²SCAN single point with electric field gradients (4 atoms, 13,500 k-points): 13 s on 16 vCPUs (AMD EPYC).", "r²SCAN single point with electric field gradients (4 atoms, 5,324 k-points): 26 s on 4 vCPUs (AMD EPYC).", "Together these used 5.2 vCPU-minutes."]}}